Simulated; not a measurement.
{"material": "amorphous SiO₂/largely crystalline HfO₂ with an oxide layer of 75% Ga and 25% Tl", "family": "dipole layers between amorphous silica and largely crystalline hafnia", "design": {"dopant": "Tl", "codopant": "Ga", "share": 75}, "added_cations_1e14_per_cm2": {"Ga": 5.44, "Tl": 1.81}, "method": "Learned potentials made this structure. NEP89 quenched the two films, and PET-MAD relaxed them, and then, with every mass set to 25 u, melted the middle of the stack at 5000 K, held it at 3200 K for 4.5 ps, cooled it to 1400 K in 9 ps and then to 100 K, and relaxed it. r²SCAN at 500 eV (PAW, Γ point, dipole correction) then relaxed it for up to 12 steps, towards 0.12 eV/Å. Atoms tagged 0 stayed where the potentials put them, and those tagged 2 moved as one body. The undoped stacks' and crystalline oxides' values were calculated beforehand in the DFT code, with the same PAW files. A threshold shift is the vacuum step of a blank, which is the same stack with a layer of HfO₂, less this stack's.", "check_against_measurements": "This method missed its check: for six elements, differences between mean shifts were 0.32 V off, where 0.25 was allowed and predicting no change gives 0.44. That supports a large change's direction, and not its size. The other quantities are unchecked. No measured shift was compared for Ga. No measured shift was compared for Tl.", "limits": "There is no silicon channel, gate metal or fixed charge, and the layer was put at the interface by hand. The potentials have no explicit long-range electrostatics. PET-MAD's energies favour large dipoles more than r²SCAN's do, so it probably exaggerates differences between layers. The slab's free faces can set its gap. The melt's height is fixed by an assumed volume for each oxide, which the added thickness mostly repeats.", "note": "This is one small glass. Its step scatters from glass to glass by 0.6 to 1.2 V, depending on the layer, so only the mean of many is a prediction. A state's shares are as the DFT code divides it among the atoms, and another division would give other shares.", "zero_of_the_shifts": "The blank only adds HfO₂ to HfO₂, which should shift nothing, yet its vacuum step lies 0.26 ± 0.05 V from that of the stack with no layer, for an unknown cause. So the zero of these shifts is unsure by about that much, and those from the blank were mostly more negative than the measured ones.", "threshold_shift_of_all_cells_V": {"mean": -0.435, "standard_error": 0.077, "cells": 125, "mean_from_the_stack_with_no_layer": -0.174}, "r2SCAN": {"vacuum_step_hafnia_less_silica_eV": -1.18, "slab_gap_eV": 4.092, "highest_filled_state_shares": {"O": 0.7, "Si": 0.03, "Hf": 0.0, "Tl": 0.27, "Ga": 0.0}, "lowest_empty_state_shares": {"O": 0.54, "Si": 0.03, "Hf": 0.18, "Tl": 0.03, "Ga": 0.22}, "threshold_shift_V": 0.446, "largest_force_left_eV_per_angstrom": 0.099, "dopants": {"Ga": {"effective_coordination_number": 4.07, "oxygen_bond_angstrom": 1.875, "share_of_its_oxygens_on_Si": 0.48, "share_of_its_oxygens_on_Hf": 0.67}, "Tl": {"effective_coordination_number": 4.45, "oxygen_bond_angstrom": 2.829, "share_of_its_oxygens_on_Si": 0.91, "share_of_its_oxygens_on_Hf": 0.09}}, "Si_O_Si_bridges": 41, "oxygens_on_one_Si": 14, "O_O_bonds": 0}, "structure_from_the_learned_potentials": {"cell_angstrom": [10.5, 10.5, 29.0], "elements": "O O Si O O O O O O O Si O O O Si Si O O Si Si O O Si Si O O Si O Si Si O Si Si Si Si Si O Si Si O Si O Si O O O O O Si O O O O O O Si O O O O O O O Si O O Si O O O O O O Hf Hf Hf O O O Hf O O O O O Hf O O O Hf Hf Hf O O O Hf O O O O O Hf O O O O O O O Hf O O O O Hf O Hf O O Hf Hf O O O Hf O O O O O Hf O Hf Hf Hf Hf O Hf O O O Hf O Hf O Tl Ga O O Ga O O Ga Ga Tl O O Ga O O Ga O", "tags": "101000101101001011110110100000111000111111111010111100001000001000010111221122212111221111121222212112122121221211111212211122222221111211122221111111111111111111", "positions_angstrom": [[10.405, 9.438, 12.094], [10.096, 2.97, 6.301], [1.38, 10.004, 11.736], [10.276, 7.886, 8.424], [8.275, 9.634, 7.781], [0.673, 5.413, 7.543], [8.081, 4.881, 10.666], [6.567, 9.819, 5.636], [1.22, 6.309, 9.948], [3.688, 1.689, 11.19], [7.968, 6.648, 6.65], [6.645, 9.309, 17.298], [10.433, 0.871, 7.846], [6.603, 4.826, 8.642], [8.834, 9.34, 11.843], [10.237, 1.318, 6.291], [2.919, 3.843, 16.225], [9.681, 1.72, 13.599], [8.477, 1.823, 12.523], [1.554, 5.055, 10.919], [8.426, 7.992, 5.794], [0.967, 4.808, 14.731], [5.147, 6.385, 14.886], [3.906, 7.888, 8.2], [5.242, 5.668, 10.908], [9.047, 0.356, 5.667], [1.273, 0.52, 8.677], [5.052, 3.951, 6.82], [8.095, 9.594, 6.168], [8.754, 8.41, 8.733], [5.637, 4.853, 14.746], [5.239, 7.374, 10.83], [3.113, 2.544, 9.975], [2.573, 0.771, 6.137], [4.541, 2.48, 7.271], [5.128, 10.182, 6.301], [5.186, 8.332, 12.088], [0.592, 1.061, 14.07], [7.913, 7.265, 14.139], [8.338, 8.255, 12.949], [6.729, 5.582, 10.101], [8.649, 8.95, 10.264], [1.397, 3.615, 15.77], [2.691, 4.079, 10.294], [2.106, 5.633, 12.282], [2.347, 10.496, 7.572], [8.858, 2.416, 11.039], [4.578, 6.407, 8.051], [9.297, 3.813, 10.325], [1.457, 0.869, 12.677], [6.775, 7.232, 10.26], [7.342, 2.773, 13.212], [7.896, 7.128, 8.219], [5.435, 1.147, 6.983], [3.135, 2.264, 6.475], [9.962, 4.317, 7.263], [8.051, 0.259, 12.165], [4.354, 2.448, 8.878], [2.32, 7.533, 7.961], [6.473, 6.124, 6.293], [8.878, 5.3, 6.54], [1.109, 0.936, 5.456], [4.256, 8.182, 9.758], [0.96, 6.769, 8.437], [9.624, 3.639, 8.71], [4.681, 8.892, 7.186], [5.628, 5.337, 7.444], [1.796, 1.967, 9.208], [3.78, 10.468, 5.377], [2.489, 8.993, 12.302], [1.306, 2.18, 15.03], [1.302, 10.145, 10.069], [5.754, 5.623, 21.612], [7.009, 2.121, 23.194], [8.698, 3.516, 17.845], [6.012, 2.056, 19.414], [8.477, 5.625, 21.799], [5.755, 2.121, 21.612], [5.717, 0.372, 23.568], [3.095, 0.47, 18.524], [5.715, 7.378, 23.568], [1.832, 7.672, 19.344], [9.348, 9.296, 17.886], [8.984, 5.585, 17.922], [0.462, 3.873, 23.56], [9.593, 7.373, 22.087], [1.806, 0.304, 20.013], [0.228, 7.012, 17.268], [7.149, 3.946, 19.274], [3.527, 3.806, 18.135], [0.497, 9.167, 19.464], [7.011, 9.12, 23.194], [4.44, 9.708, 14.772], [3.229, 2.124, 21.808], [5.758, 9.118, 21.61], [9.592, 3.873, 22.086], [0.463, 0.372, 23.561], [9.825, 7.459, 19.98], [8.479, 9.122, 21.8], [4.642, 3.779, 19.98], [7.368, 1.906, 17.869], [4.341, 7.376, 22.098], [1.483, 9.929, 17.713], [8.159, 7.371, 23.617], [2.904, 3.873, 23.62], [4.627, 7.352, 19.912], [5.716, 3.875, 23.569], [2.127, 2.343, 18.486], [8.156, 3.873, 23.612], [1.754, 9.122, 23.193], [10.067, 3.875, 19.724], [0.462, 7.373, 23.561], [4.208, 9.205, 18.003], [7.069, 0.18, 19.632], [6.052, 5.615, 19.538], [4.755, 5.447, 18.057], [0.507, 1.989, 19.546], [0.505, 5.617, 21.604], [7.04, 7.368, 18.987], [1.755, 5.621, 23.192], [7.011, 5.623, 23.193], [2.203, 5.304, 18.614], [5.076, 7.112, 16.346], [4.572, 0.337, 19.976], [9.592, 0.374, 22.088], [3.227, 9.126, 21.808], [2.903, 0.374, 23.623], [3.228, 5.625, 21.806], [0.502, 2.121, 21.606], [8.158, 0.372, 23.615], [4.343, 0.374, 22.099], [9.748, 0.359, 19.992], [0.861, 8.664, 16.174], [3.324, 7.071, 18.14], [5.808, 9.108, 19.395], [4.344, 3.876, 22.096], [3.725, 6.812, 14.098], [9.843, 5.731, 15.868], [4.575, 1.969, 17.99], [0.504, 9.118, 21.606], [8.475, 2.122, 21.799], [1.756, 2.123, 23.192], [2.901, 7.373, 23.621], [0.244, 5.911, 19.095], [9.822, 1.784, 17.946], [4.047, 2.38, 13.489], [5.109, 8.978, 16.271], [8.483, 5.736, 13.983], [0.506, 10.203, 14.92], [8.027, 8.018, 17.502], [6.311, 7.296, 14.181], [0.264, 4.035, 16.898], [7.342, 4.203, 14.371], [3.938, 8.674, 13.36], [5.599, 0.344, 10.346], [8.472, 7.516, 15.715], [8.343, 4.074, 15.917], [8.501, 0.436, 18.399], [0.514, 7.249, 14.667], [2.593, 7.817, 16.445], [1.868, 6.268, 13.914], [0.136, 4.271, 11.09]]}, "structure_after_r2SCAN": {"cell_angstrom": [10.5, 10.5, 29.0], "elements": "O O Si O O O O O O O Si O O O Si Si O O Si Si O O Si Si O O Si O Si Si O Si Si Si Si Si O Si Si O Si O Si O O O O O Si O O O O O O Si O O O O O O O Si O O Si O O O O O O Hf Hf Hf O O O Hf O O O O O Hf O O O Hf Hf Hf O O O Hf O O O O O Hf O O O O O O O Hf O O O O Hf O Hf O O Hf Hf O O O Hf O O O O O Hf O Hf Hf Hf Hf O Hf O O O Hf O Hf O Tl Ga O O Ga O O Ga Ga Tl O O Ga O O Ga O", "tags": "101000101101001011110110100000111000111111111010111100001000001000010111221122212111221111121222212112122121221211111212211122222221111211122221111111111111111111", "positions_angstrom": [[10.325, 9.351, 12.039], [10.096, 2.97, 6.301], [1.289, 9.912, 11.658], [10.276, 7.886, 8.424], [8.275, 9.634, 7.781], [0.673, 5.413, 7.543], [8.065, 4.834, 10.671], [6.567, 9.819, 5.636], [1.146, 6.314, 9.958], [3.693, 1.814, 11.237], [7.968, 6.648, 6.65], [6.627, 9.077, 17.072], [10.433, 0.871, 7.846], [6.603, 4.826, 8.642], [8.758, 9.285, 11.794], [10.237, 1.318, 6.291], [2.805, 3.801, 15.923], [9.586, 1.702, 13.495], [8.388, 1.753, 12.412], [1.526, 5.011, 10.839], [8.426, 7.992, 5.794], [0.806, 4.672, 14.482], [5.019, 6.258, 14.693], [3.906, 7.888, 8.2], [5.231, 5.653, 10.906], [9.047, 0.356, 5.667], [1.273, 0.52, 8.677], [5.052, 3.951, 6.82], [8.095, 9.594, 6.168], [8.754, 8.41, 8.733], [5.484, 4.72, 14.556], [5.242, 7.353, 10.804], [3.115, 2.578, 9.967], [2.573, 0.771, 6.137], [4.541, 2.48, 7.271], [5.128, 10.182, 6.301], [5.17, 8.346, 12.037], [0.472, 0.971, 13.932], [7.794, 7.126, 13.948], [8.224, 8.173, 12.832], [6.724, 5.554, 10.108], [8.581, 8.956, 10.224], [1.272, 3.513, 15.54], [2.656, 4.123, 10.101], [2.15, 5.498, 12.199], [2.347, 10.496, 7.572], [8.826, 2.349, 10.952], [4.578, 6.407, 8.051], [9.278, 3.773, 10.31], [1.366, 0.788, 12.564], [6.785, 7.202, 10.268], [7.185, 2.648, 13.032], [7.896, 7.128, 8.219], [5.435, 1.147, 6.983], [3.135, 2.264, 6.475], [9.962, 4.317, 7.263], [7.972, 0.191, 12.11], [4.354, 2.448, 8.878], [2.32, 7.533, 7.961], [6.473, 6.124, 6.293], [8.878, 5.3, 6.54], [1.109, 0.936, 5.456], [4.262, 8.178, 9.748], [0.96, 6.769, 8.437], [9.624, 3.639, 8.71], [4.681, 8.892, 7.186], [5.628, 5.337, 7.444], [1.804, 1.929, 9.251], [3.78, 10.468, 5.377], [2.389, 8.89, 12.211], [1.235, 2.036, 14.901], [1.25, 10.077, 10.012], [5.616, 5.418, 21.268], [6.871, 1.916, 22.85], [8.548, 3.329, 17.556], [5.879, 1.851, 19.074], [8.339, 5.42, 21.455], [5.617, 1.917, 21.268], [5.579, 0.167, 23.225], [2.967, 0.293, 18.198], [5.577, 7.173, 23.224], [1.706, 7.47, 19.023], [9.286, 9.074, 17.556], [8.785, 5.436, 17.637], [0.324, 3.669, 23.216], [9.455, 7.169, 21.743], [1.684, 0.126, 19.69], [0.089, 6.791, 16.982], [7.004, 3.726, 18.963], [3.402, 3.62, 17.831], [0.389, 8.969, 19.151], [6.873, 8.915, 22.85], [4.355, 9.65, 14.619], [3.091, 1.919, 21.464], [5.62, 8.914, 21.266], [9.454, 3.668, 21.742], [0.325, 0.168, 23.217], [9.694, 7.268, 19.64], [8.341, 8.918, 21.456], [4.504, 3.579, 19.647], [7.232, 1.705, 17.523], [4.203, 7.171, 21.754], [1.384, 9.736, 17.408], [8.021, 7.167, 23.273], [2.766, 3.669, 23.276], [4.492, 7.147, 19.573], [5.578, 3.671, 23.225], [1.991, 2.165, 18.15], [8.018, 3.669, 23.268], [1.616, 8.917, 22.85], [9.92, 3.667, 19.397], [0.324, 7.168, 23.217], [4.105, 9.032, 17.706], [6.951, -0.001, 19.314], [5.912, 5.41, 19.212], [4.641, 5.238, 17.718], [0.369, 1.785, 19.198], [0.367, 5.413, 21.26], [6.922, 7.162, 18.773], [1.617, 5.416, 22.848], [6.873, 5.419, 22.849], [2.089, 5.113, 18.32], [4.935, 6.993, 16.148], [4.447, 0.156, 19.643], [9.454, 0.169, 21.744], [3.089, 8.921, 21.464], [2.765, 0.169, 23.279], [3.09, 5.42, 21.462], [0.364, 1.916, 21.262], [8.02, 0.167, 23.271], [4.205, 0.169, 21.755], [9.613, 0.153, 19.647], [0.644, 8.498, 15.918], [3.203, 6.883, 17.802], [5.692, 8.917, 19.098], [4.206, 3.671, 21.753], [3.633, 6.731, 13.913], [9.688, 5.548, 15.586], [4.449, 1.782, 17.641], [0.366, 8.914, 21.262], [8.337, 1.918, 21.456], [1.618, 1.918, 22.848], [2.763, 7.169, 23.277], [0.131, 5.706, 18.782], [9.68, 1.582, 17.604], [4.088, 2.006, 13.64], [5.088, 8.857, 16.045], [8.327, 5.593, 13.729], [0.31, 10.1, 14.738], [7.992, 7.711, 17.331], [6.2, 7.156, 14.015], [0.132, 3.904, 16.671], [7.174, 4.091, 14.143], [3.844, 8.581, 13.239], [5.544, 0.378, 10.345], [8.373, 7.338, 15.499], [8.21, 3.909, 15.645], [8.362, 0.218, 18.035], [0.332, 7.123, 14.381], [2.39, 7.617, 16.138], [1.768, 6.18, 13.771], [0.128, 4.204, 11.071]]}, "run_times": ["melt and quench of 2 cells with the learned potential PET-MAD, 64 runs (162 atoms): 3,101 to 7,456 s each on 4 vCPUs (AMD EPYC, Intel Xeon).", "r²SCAN relaxation, 126 runs (162 atoms): 112 to 1,014 s each on 16 vCPUs (AMD EPYC, Intel Xeon).", "HSE06 single point, 4 runs (162 atoms): 435 to 557 s each on 16 vCPUs (AMD EPYC)."]}